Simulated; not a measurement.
{"formula": "Rb3TlF7", "space_group": "Cm", "property": "magnetic ground state among collinear orders", "method": {"name": "r²SCAN", "program": "dft", "known_error": "On oxides and halides that come out as metals without a U in our tests, it told rightly whether a magnet has a net moment or is an antiferromagnet in 25 of 44, and gave moments to 32 of 38 that have no magnetic order. Its competing phases and elements may have used any of our builds. Put on one zero, their energies agreed within 0.13 meV per atom in nine of ten, but about one magnetic run in fifty ended in another state."}, "notes": ["The moments are spins alone, and a site's is that within a sphere whose radius is about 0.4 of its atom's shortest bond.", "A label such as F3 counts that element's sites, in the structure's order.", "The values with spin–orbit coupling rest on a further run, with no atom moved and the spins started along c. All the others leave it out.", "Without a U, r²SCAN can turn an insulating oxide or halide with moments into a metal.", "r²SCAN can give a metal moments that are too large, or that the real one lacks, and can choose the wrong order."], "caution": "Some of these results are doubtful; see the notes after them.", "values": {"magnetic_order": "ferromagnetic", "kind_of_order_is_decided_in_this_method": false, "net_moment_μB_per_formula_unit": 1.0, "magnetisation_T": 0.053, "site_moments_μB": {"F3": 0.03, "F4": 0.25, "F5": 0.24}, "spin_polarisation_at_fermi_level_percent": -100, "whole_band_gap_of_the_insulating_spin_eV": 4.67, "with_spin_orbit": {"sizes_of_spin_moments_μB": {"F": {"from": 0.0, "to": 0.25}}, "net_spin_moment_μB_per_formula_unit": 1.0}, "without_it_on_the_same_k_points": {"sizes_of_spin_moments_μB": {"F": {"from": 0.0, "to": 0.25}}, "net_spin_moment_μB_per_formula_unit": 1.0}, "list_of_orders": [{"order": "parallel spins", "energy_meV_per_magnetic_atom": 0}, {"order": "spins opposed in none of the F4–F5 pairs at 2.88 Å, none of the F5–F5 pairs at 3.07 Å and 2/3 of the F4–F4 pairs at 4.78 Å", "energy_meV_per_magnetic_atom": 0.1}, {"order": "spins opposed in none of the F4–F5 pairs at 2.88 Å, all of the F5–F5 pairs at 3.07 Å and 1/3 of the F4–F4 pairs at 4.78 Å", "energy_meV_per_magnetic_atom": 4.4}]}, "structure": {"cell": {"a": 9.544, "b": 9.104, "c": 6.843, "beta": 131.84}, "sites": [["Rb", "2a", 0, 0, 0], ["Rb", "4b", 0.007, 0.2668, 0.5488], ["Tl", "2a", 0.5533, 0, 0.1022], ["F", "2a", 0.3756, 0, 0.1922], ["F", "2a", 0.6856, 0, 0.9416], ["F", "2a", 0.8374, 0, 0.4901], ["F", "4b", 0.1135, 0.2626, 0.249], ["F", "4b", 0.3643, 0.1688, 0.7889]], "relaxed_in": "r²SCAN", "starting_structure": "a calculated one from the Alexandria database"}, "ground_state": {"method": "r²SCAN", "program": "dft", "energy_above_hull_meV_per_atom": 77}, "notes_on_the_results": {"notes": ["By their coarse meshes of k-points, the list's energies can be several meV off.", "The polarisation is averaged over about 0.1 eV, and is negative since it favours the minority spin.", "The magnetic order is undecided, since the lowest states are too close to rank with confidence. One of them has opposed spins and no net moment, and the values are for another.", "This is the lowest state found from 19 collinear starts. The list's distances and energies, per magnetic atom, are from rougher runs with fewer k-points, on the structure relaxed from parallel spins. With the full k-points, and relaxed only where that promised a gain, the best other state lies 0.1 meV per magnetic atom higher. The list leaves out further states, from +4.7 up. The atoms that count as magnetic here are 4/7 of the F.", "It is a half-metal, with its gap in the majority spin."]}}